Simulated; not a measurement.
{"formula": "RbLiBr2", "space_group": "Cmcm", "property": "band gap under pressure", "method": {"name": "r²SCAN+rVV10, from cells of slightly less and more volume with the shape and atoms relaxed, at 0 K", "program": "dft", "known_error": "In our tests of r²SCAN on nine mostly stiff crystals without moments, the gap's dE/d ln V was on average 1.0 eV from the measured one and its dE/dP 7 meV per GPa, though a soft crystal's error per GPa can be many times that."}, "notes": ["The remaining notes are on the crystal's structure and ground state.", "The gap of a halide in r²SCAN+rVV10 is typically 25 to 35% too narrow, by our tests."], "caution": "Some of these results are doubtful; see the notes after them.", "structure": {"cell": {"a": 4.334, "b": 15.041, "c": 7.524}, "sites": [["Rb", "4c", 0, 0.3733, 0.25], ["Li", "4c", 0, 0.1083, 0.25], ["Br", "4a", 0, 0, 0], ["Br", "4c", 0, 0.6962, 0.25]], "relaxed_in": "r²SCAN+rVV10", "starting_structure": "a measured one from the Crystallography Open Database"}, "values": {"gap_slope_with_pressure_meV_per_GPa": 48.9, "gap_slope_with_log_volume_eV": -0.89, "least_direct_gap_slope_with_log_volume_eV": -0.89, "hydrostatic_bulk_modulus_GPa": 18.3}, "ground_state": {"method": "r²SCAN+rVV10", "program": "dft", "energy_above_hull_meV_per_atom": 1, "band_gap_eV": 4.97, "magnetic_order": "none"}, "notes_on_the_results": {"notes": ["With 2% less and more volume (steps of 0.02 in ln V), and the shape and atoms relaxed, the pressure changes by +0.38 and −0.35 GPa, which is a bulk modulus of 18.3 GPa. Each 1% of volume changes a by 0.29%, b by 0.25% and c by 0.46%.", "The r²SCAN+rVV10 gap changes by +18 meV when squeezed and by −18 meV when stretched, so dE/d ln V is −0.89 eV and dE/dP is 48.9 meV per GPa.", "The gap stays direct, so the least direct gap has nearly the same slope.", "A slope of under 1 eV in the volume is within the method's error, so even its sign is unsure."]}, "run_times": {"this_property": ["r²SCAN+rVV10 relaxation in a fixed cell, 6 runs (8 atoms, 160 k-points): from 7 s (2 steps) to 12 s (1 step) on 16 vCPUs, summing to 58 s.", "r²SCAN+rVV10 single point with band energies, 3 runs (8 atoms, 48 k-points, bands at 26 k-points): 8 s each on 4 vCPUs (AMD EPYC), summing to 24 s.", "Together these used 17 vCPU-minutes."]}}